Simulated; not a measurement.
{"formula": "Cd5TeSe4", "space_group": "P3m1", "property": "piezoelectric response", "method": {"name": "r²SCAN+rVV10, from the Berry phases and stresses of strained cells, the Born charges and the vibrations at Γ, at 0 K, with the response to a field in r²SCAN", "program": "dft", "known_error": "In our tests of r²SCAN on three crystals like wurtzite, d₃₃ was 2 to 20% from the measured one, and a soft crystal's coefficients, or those whose electrons' and atoms' parts largely cancel, can be much further off."}, "notes": ["The coefficients are the independent ones of one domain, in Voigt's notation, with x along a and y in the plane of a and b. e is for a held strain, and d for a free crystal. Both change sign in the inverted crystal.", "The remaining notes are on the crystal's structure and ground state.", "The ground state's band edges weren't searched for again with spin–orbit coupling, so its gap with that may be too wide. The ground state's two gaps alone don't show whether spin–orbit coupling has inverted the bands.", "With spin–orbit coupling a gap in r²SCAN+rVV10 is usually too narrow, unless the bands are inverted, so it needn't be nearer the real one than the gap without."], "caution": "Some of these results are doubtful; see the notes after them.", "values": {"largest_longitudinal_e_C_per_m2": 0.31, "largest_longitudinal_d_pC_per_N": 7.4, "largest_shear_d_pC_per_N": 11.6, "size_of_hydrostatic_d_pC_per_N": 0.2, "largest_longitudinal_g_mV_m_per_N": 78.3, "largest_thickness_coupling_k2_percent": 1.3, "largest_shear_thickness_coupling_k2_percent": 2.6, "largest_clamped_film_e31f_C_per_m2": 0.3, "largest_harvesting_figure_GPa": 0.97, "e_C_per_m2": {"e15": 0.13, "e22": -0.02, "e31": 0.15, "e33": -0.31}, "d_pC_per_N": {"d15": 11.1, "d22": -1.2, "d31": 3.8, "d33": -7.4}, "elastic_constants_GPa": {"C11": 70.4, "C12": 44.3, "C13": 37.7, "C33": 80.1, "C44": 11.5, "C14": -0.6}}, "structure": {"cell": {"a": 4.374, "c": 35.711}, "sites": [["Cd", "1a", 0, 0, 0], ["Cd", "1a", 0, 0, 0.1949], ["Cd", "1a", 0, 0, 0.3898], ["Cd", "1a", 0, 0, 0.5847], ["Cd", "1a", 0, 0, 0.7922], ["Cd", "1b", "1/3", "2/3", 0.0975], ["Cd", "1b", "1/3", "2/3", 0.2923], ["Cd", "1b", "1/3", "2/3", 0.4872], ["Cd", "1b", "1/3", "2/3", 0.6817], ["Cd", "1b", "1/3", "2/3", 0.8895], ["Te", "1a", 0, 0, 0.7133], ["Te", "1a", 0, 0, 0.921], ["Se", "1a", 0, 0, 0.1207], ["Se", "1a", 0, 0, 0.3155], ["Se", "1a", 0, 0, 0.5104], ["Se", "1b", "1/3", "2/3", 0.0233], ["Se", "1b", "1/3", "2/3", 0.2181], ["Se", "1b", "1/3", "2/3", 0.413], ["Se", "1b", "1/3", "2/3", 0.6078], ["Se", "1b", "1/3", "2/3", 0.8156]], "relaxed_in": "r²SCAN+rVV10", "starting_structure": "a calculated one from the Alexandria database"}, "ground_state": {"method": "r²SCAN+rVV10", "program": "dft", "energy_above_hull_meV_per_atom": 12, "magnetic_order": "none"}, "notes_on_the_results": {"notes": ["The longitudinal e is largest in size along c, at −0.31 C/m². Of that, +0.69 comes from the electrons with the atoms held, and −1.00 from the atoms' shifts, to which the vibration at 153 cm⁻¹ (48% Te, 39% Cd and 13% Se, by kinetic energy) gives −0.52.", "A plate's most nearly longitudinal thickness vibration has a coupling k² of up to 1.3%, with the plate's normal along c. Along it, the static permittivity with the cell held is 10.2, and the stiffness against stretching is 80 GPa. A shear thickness vibration's k² is up to 2.6%, with the normal along (x, y, z) = (0.00, −0.53, 0.85). Its motion is along (x, y, z) = (0.00, 0.90, 0.44), with an e of 0.20 C/m² in size and a stiffness at zero field of 16.6 GPa. The static permittivity along that normal is 10.1.", "In a film that its substrate holds in the plane, the transverse coefficient e₃₁,f, which is the charge on its faces for a stretch in the plane, is up to 0.30 C/m² in size, with the film's normal along c. With that normal, e₃₁,f is +0.30 C/m² for any stretch in the plane. Of the +0.30, −0.67 comes from the electrons with the atoms held, and +0.97 from the atoms' shifts, to which the vibration at 153 cm⁻¹ (48% Te, 39% Cd and 13% Se, by kinetic energy) gives +0.56. The harvesting figure e₃₁,f²/ε is up to 0.97 GPa, with the normal along any direction 1° from c, where the film's relative permittivity is 10.4.", "In size, the largest longitudinal d is 7.4 pC/N, along c. The largest voltage coefficient g of a plate with electrodes on its faces, which is d over the free crystal's permittivity, both along its normal, is 78.3 mV m/N, along c. The largest shear coefficient of any cut is 11.6 pC/N in size, with the field along (x, y, z) = (0.00, −0.51, 0.86), and the shear in a plane that contains the field. The hydrostatic coefficient, which is the polarisation that an equal pressure on all sides gives, is 0.2 pC/N in size. For a field along the polar axis, in whichever sense gives the larger result, the least of the three principal strain coefficients is −3.8 pC/N.", "The lowest vibration at Γ, at 13 cm⁻¹, is too near zero to tell whether the crystal would distort.", "Spin–orbit coupling more than halves the gap in r²SCAN+rVV10, so these values, which leave it out, may be far off.", "The remaining notes are on the crystal's structure and ground state.", "In r²SCAN+rVV10, a gap as narrow as this crystal's is often half the real one, or less."]}, "run_times": {"this_property": ["r²SCAN+rVV10 finite-difference Γ-point phonons with their ground state (20 atoms, 144 k-points): 17 min on 16 vCPUs (AMD EPYC).", "r²SCAN DFPT permittivity and Born charges with their ground state (20 atoms, 144 k-points, further k-points of its own for the field's response): 3.2 min on 16 vCPUs (AMD EPYC).", "r²SCAN+rVV10 single point with Berry-phase polarisation, 5 runs (20 atoms, 242 k-points): 37 s to 3.0 min each on 16 vCPUs, summing to 8.1 min.", "Together these used 7.5 vCPU-hours."]}}